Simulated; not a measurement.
{"material": "Fm-3m LaSb(100) on Pm-3m VTc(100)", "family": "joints between two conductors", "design": {"substrate": "VTc", "film": "LaSb", "fit": 1}, "method": "One abrupt interface between two stoichiometric slabs in vacuum, at 0 K, with the film strained to the substrate. Indices are on the axes of each space group's standard setting. Each crystal was relaxed beforehand in r²SCAN+rVV10 in VASP. The learned potential PET-MAD ranked its faces and endings, and with D3 chose the arrangement, and but for magnetic metals and some other magnets set the film's thinning and inner displacements and each slab's far face, which DFT holds as they are. r²SCAN+rVV10 in our DFT code (PAW, 480 eV, dipole correction) relaxed up to 6 Å on each side of the interface, and the same atoms of each slab alone, for up to three pairs of endings. The values are those of the pair with the highest work of separation less the cost of its two cuts, which is the potential's less what the bare slabs gain in DFT.", "check_against_measurements": {"summary": "The works were compared with published values for 30 pairs. The 6 pairs of solid elements, whose values rest on estimated surface energies, were 0.27 J/m² off (root mean square), but the 24 of a metal on a carbide, nitride or boride, mostly measured as liquid drops and then raised by 28% (the median by which the solid metals' calculated surface energies exceed their liquids' measured surface tensions), were 1.3 J/m² too high on average, and their differences hardly beat predicting none (1.15 against 1.26 J/m²). The work functions of 41 faces, nearly all of elements, were 0.31 eV off, and 0.11 eV too low on average. Works between other compounds, and the distance, are unchecked. About a fifth of the library was added after this comparison: most of its magnets, ordered alloys and semimetals, every crystal of over 24 atoms, and those with Pr, Nd or a noble gas.", "properties": {"work of separation": {"bar": "missed, with an error in a change of 1.18 J/m², against a bar of 0.45 and 1.44 for predicting no change", "least_change_taken_as_resolved": "1.45 J/m²"}, "contact potential": {"bar": "missed, with an error in a change of 0.41 eV, against a bar of 0.30 and 0.82 for predicting no change", "least_change_taken_as_resolved": "0.45 eV"}}}, "warnings": ["Nothing tests how far the two crystals would react in time, or whether this interface could be grown. Other faces, endings or oxygen contents can give very different values."], "caution": "Some of these results are doubtful; see the notes after them.", "substrate": {"formula": "VTc", "space_group": "Pm-3m", "lattice_lengths_A": [3.003, 3.003, 3.003], "face": "(100)", "cells_in_the_ending": 1, "outer_planes_before_relaxing": "Tc, V at 1.5 Å", "on_the_relaxed_bare_face": "each element's outermost atom lies at a depth of 0.0 Å for Tc and 1.3 Å for V", "bare_work_function_eV": 3.98}, "film": {"formula": "LaSb", "space_group": "Fm-3m", "lattice_lengths_A": [6.539, 6.539, 6.539], "face": "(100)", "cells_in_the_ending": 1, "outer_planes_before_relaxing": "LaSb, LaSb at 3.3 Å", "on_the_relaxed_bare_face": "each element's outermost atom lies at a depth of 0.0 Å for Sb and 0.1 Å for La", "note": "The lattice lengths are the unstrained crystal's, and the bare levels the strained film's.", "bare_work_function_eV": 3.98}, "fit": "2 cells of LaSb(100) on 5 of VTc(100), with [010] along [012], in 45.1 Å² and 56 atoms; the film is strained by +2.7% and +2.7% in the plane and −0.5% along its normal", "values": {"work_of_separation_J_per_m2": 2.52, "shortest_distance_across_A": 2.65, "contact_potential_eV": 0.01}, "standard_errors": {"contact_potential_eV": 0.11}, "definitions": {"work_of_separation_J_per_m2": "The energy to part the interface into two relaxed slabs, with the film still strained.", "shortest_distance_across_A": "The shortest distance between an atom of the substrate and one of the film.", "contact_potential_eV": "The film's work function less the substrate's, on the bare faces that join.", "standard_errors": "Rough allowances for tied endings, a field in a slab, charge in r²SCAN's bands or a semimetal's gap on the k-mesh. They aren't statistical, and leave out the method's own error."}, "search": ["the learned potential PET-MAD, with D3's dispersion, relaxed 32 placings of 2 pairs of endings, and has a work of separation of 2.63 J/m² for this one", "VTc ends, before relaxing and in one cell of its face, in Tc, V at 1.5 Å", "LaSb ends, before relaxing and in one cell of its face, in LaSb, LaSb at 3.3 Å"], "other_endings": ["in the same DFT with VTc ending in V, Tc at 1.5 Å, which ranks 0.44 J/m² behind: contact potential −0.04 eV and work of separation 2.05 J/m², with a bare work function of 4.02 eV for VTc and Sb–V nearest across (its joined cell's furthest atom, of Sb, moved 0.51 Å)"], "bonding": "shortest distance across 2.65 Å (Sb–Tc, the film's atom first); contacts within 1.17 times their covalent radii and 0.7 Å of both atoms' shortest: Sb–Tc 17.7 per nm² at 2.65–3.31 Å, La–Tc 13.3 per nm² at 2.72–3.28 Å", "structure": {"cell_A": [[3.003, 6.006, 0.0], [-6.006, 3.003, 0.0], [0.0, 0.0, 35.84]], "symbols": "V Tc V Tc V Tc V Tc V Tc V Tc V Tc V Tc V Tc V Tc V Tc V Tc V Tc V Tc V Tc V Tc V Tc V Tc V Tc V Tc La Sb La Sb La Sb La Sb La Sb La Sb La Sb La Sb", "substrate_atoms": 40, "positions_from_the_learned_potential_A": [[-3.0, 3.0, 6.85], [-1.5, 4.51, 8.13], [-3.0, 3.0, 9.72], [-1.5, 4.5, 11.16], [-3.01, 3.0, 12.69], [-1.51, 4.51, 14.1], [-3.0, 3.01, 15.71], [-1.51, 4.55, 16.98], [-3.0, 6.01, 6.85], [-1.5, 7.51, 8.13], [-3.0, 6.01, 9.72], [-1.5, 7.51, 11.16], [-3.01, 6.01, 12.69], [-1.5, 7.51, 14.11], [-3.03, 6.04, 15.71], [-1.5, 7.49, 16.99], [-6.0, 3.0, 6.85], [-4.51, 4.51, 8.13], [-0.0, 0.0, 9.72], [-4.5, 4.5, 11.16], [-0.0, 0.0, 12.69], [-4.5, 4.51, 14.13], [-2.99, 9.0, 15.69], [-4.57, 4.45, 17.08], [0.0, 3.0, 6.85], [1.5, 4.51, 8.13], [-0.0, 3.0, 9.72], [1.5, 4.5, 11.16], [-0.0, 3.0, 12.69], [1.5, 4.51, 14.14], [-0.01, 3.01, 15.69], [1.49, 4.51, 17.14], [0.0, 6.01, 6.85], [-1.5, 1.5, 8.13], [-0.0, 6.01, 9.72], [-1.5, 1.5, 11.16], [0.0, 6.01, 12.69], [-1.5, 1.5, 14.14], [0.02, 5.98, 15.72], [-1.41, 1.57, 17.11], [-2.26, 8.29, 28.82], [0.75, 6.78, 28.99], [0.75, 6.78, 25.74], [-2.26, 8.28, 25.69], [-2.31, 8.35, 22.5], [0.69, 6.8, 22.51], [0.22, 6.66, 19.3], [-2.7, 8.71, 19.02], [-0.76, 3.78, 28.82], [-3.76, 5.28, 28.99], [-3.75, 5.28, 25.74], [-0.76, 3.78, 25.69], [-0.7, 3.72, 22.5], [-3.71, 5.28, 22.51], [-3.27, 5.42, 19.3], [-0.36, 3.38, 19.06]], "relaxed_positions_A": [[-3.0, 3.0, 6.85], [-1.5, 4.51, 8.13], [-3.0, 3.0, 9.72], [-1.5, 4.5, 11.16], [-3.0, 3.0, 12.7], [-1.51, 4.51, 14.13], [-3.0, 3.01, 15.7], [-1.49, 4.54, 17.01], [-3.0, 6.01, 6.85], [-1.5, 7.51, 8.13], [-3.0, 6.01, 9.72], [-1.5, 7.51, 11.16], [-3.0, 6.01, 12.71], [-1.5, 7.51, 14.13], [-3.02, 6.02, 15.72], [-1.52, 7.48, 17.01], [-6.0, 3.0, 6.85], [-4.51, 4.51, 8.13], [-0.0, 0.0, 9.72], [-4.5, 4.5, 11.16], [-0.0, 0.0, 12.71], [-4.5, 4.51, 14.14], [-3.0, 9.01, 15.72], [-4.57, 4.44, 17.11], [0.0, 3.0, 6.85], [1.5, 4.51, 8.13], [-0.0, 3.0, 9.72], [1.5, 4.5, 11.16], [0.0, 3.0, 12.71], [1.5, 4.51, 14.16], [0.0, 3.0, 15.72], [1.5, 4.51, 17.16], [0.0, 6.01, 6.85], [-1.5, 1.5, 8.13], [-0.0, 6.01, 9.72], [-1.5, 1.5, 11.16], [0.0, 6.01, 12.71], [-1.5, 1.5, 14.14], [0.01, 6.0, 15.72], [-1.43, 1.57, 17.11], [-2.26, 8.28, 28.87], [0.74, 6.78, 29.04], [0.75, 6.78, 25.79], [-2.27, 8.28, 25.74], [-2.29, 8.32, 22.52], [0.7, 6.79, 22.55], [0.25, 6.66, 19.31], [-2.64, 8.69, 19.09], [-0.76, 3.78, 28.87], [-3.76, 5.27, 29.04], [-3.76, 5.28, 25.79], [-0.76, 3.77, 25.74], [-0.73, 3.73, 22.52], [-3.72, 5.26, 22.55], [-3.28, 5.38, 19.31], [-0.38, 3.35, 19.1]], "largest_force_eV_per_A": 0.024}, "notes_on_the_results": {"warnings": ["LaSb has few states at its Fermi level, which its faces, strain or doping can therefore move, and it's calculated without spin–orbit coupling. On this k-mesh its slab shows a gap of 0.22 eV, within which that level is unsure, and the standard errors allow half of it."]}, "run_times": ["structure search with the learned potential PET-MAD and D3 (56 atoms): 159 s on 16 vCPUs (AMD EPYC).", "r²SCAN+rVV10 relaxation of a slab in our DFT code, 5 runs (16 to 56 atoms): 25 to 378 s each on 16 vCPUs (AMD EPYC, Intel Xeon).", "r²SCAN+rVV10 single point of a slab in our DFT code, 2 runs (56 atoms): 211 to 245 s each on 60 vCPUs (Intel Xeon).", "r²SCAN+rVV10 single point of a slab in our DFT code, 3 runs (16 to 40 atoms): 84 to 211 s each on 16 vCPUs (Intel Xeon)."]}